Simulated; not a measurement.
{"formula": "Pd6PtAu3", "space_group": "Pbam", "property": "plasma frequency and Fermi velocity", "method": {"name": "r²SCAN", "program": "The DFT code and BoltzTraP2 26.3.1", "known_error": "In our tests on 28 metals, its plasma frequencies missed the measured ones by 13% in the median and were mostly too high, most of all in the magnets Fe and FeSn, at 1.7 and 2.6 times the measured."}, "notes": ["BoltzTraP2 interpolated the bands from 2200 irreducible k-points. The sums over the Fermi surface are at 300 K, without spin–orbit coupling. The plasma frequency is Drude's, unscreened. All electrons are taken to have one mean free path λ, which isn't calculated. Correlations that make electrons heavier are left out.", "These are the figures of the magnetic order that is given, and can change much with that order."], "caution": "The crystal's structure or ground state is in some doubt; see the notes after the results.", "structure": {"cell": {"a": 4.841, "b": 23.1, "c": 2.82}, "sites": [["Pd", "4g", 0.1728, 0.304, 0], ["Pd", "4g", 0.1713, 0.5994, 0], ["Pd", "4h", 0.167, 0.9017, 0.5], ["Pt", "2a", 0, 0, 0], ["Au", "2d", 0, 0.5, 0.5], ["Au", "4h", 0.1719, 0.1999, 0.5]], "relaxed_in": "r²SCAN", "starting_structure": "a calculated one from the Alexandria database"}, "values": {"plasma_frequency_eV": 4.7, "rms_fermi_velocity_1e5_m_per_s": 3.72, "resistivity_times_mean_free_path_1e-16_ohm_m2": 10.4, "lowest_plasma_frequency_eV": 3.68, "highest_plasma_frequency_eV": 5.57, "resistivity_times_mean_free_path_along_best_axis_1e-16_ohm_m2": 7.18, "resistivity_times_mean_free_path_along_worst_axis_1e-16_ohm_m2": 16.7, "spin_polarisation_of_current_percent": 19}, "ground_state": {"method": "r²SCAN", "program": "dft", "energy_above_hull_meV_per_atom": 47, "magnetic_order": "ferromagnetic", "kind_of_order_is_decided_in_this_method": false}, "notes_on_the_results": {"notes": ["The plasma frequency is 5.57 eV along c, 4.65 along a and 3.68 along b, with a root mean square of 4.70.", "The resistivity times λ is 7.18 × 10⁻¹⁶ Ω m² along c, 11.2 along a and 16.7 along b, with a harmonic mean of 10.4.", "The mean plasma frequency is 3.63 eV for the majority spin and 2.98 eV for the minority spin, which add in squares. In these sums the two spins have 0.26 and 0.70 states per eV and atom, with root-mean-square velocities of 5.55 and 2.76 × 10⁵ m/s. With one relaxation time, the current's spin polarisation is 19%, in favour of the majority spin.", "The remaining notes are on the crystal's structure and ground state.", "The magnetic order is undecided, since the lowest states are too close to rank with confidence. DFT often gives a metal weak moments that the real one lacks, so this one's may not be real.", "Spin–orbit coupling takes the ground state's largest spin moment from 0.33 to 0.20 μB."]}, "run_times": {"this_property": ["r²SCAN single point with band energies, 28 runs (20 atoms, 300 k-points, spin-polarised): from 81 s (bands at 68 k-points) to 6.3 min (bands at 160 k-points) on 16 vCPUs (Intel Xeon), summing to 71 min.", "BoltzTraP2, band interpolation and Boltzmann transport, 5 runs (20 atoms): from 19 s (68 bands, 68 irreducible k-points) to 60 s (68 bands, 2,200 irreducible k-points) on 4 vCPUs, summing to 2.9 min.", "Together these used 19 vCPU-hours."]}}